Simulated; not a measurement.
{"formula": "Zr4CN", "space_group": "I4_1md", "property": "orbital make-up of the electronic states", "method": {"name": "r²SCAN, with Löwdin's projections of the states", "program": "our DFT code", "known_error": "In our tests on 61 crystals, our DFT code and VASP agreed within 0.05 eV on a centre and 1 point on a share nine times in ten, but another choice of orbitals often changes a share by 10 to 60% of itself, and typically moves a centre by 0.1 eV, or by 0.3 for an early metal's d and 0.7 for a metal's p."}, "notes": ["Our DFT code projects the states on free atoms' orbitals, made orthogonal by Löwdin's method, and our own script averages over energy, so counts and shares are approximate.", "A shell's centre is the mean energy of the middle 80% of its filled states, over all its element's atoms, and its marks are the means around their 10% and 90% points. Its count includes its share of the bonds, so a formally empty shell has one too.", "What a shell has below the lowest energy that is counted, as in the 2s bands of N, O and F, is left out, so its count can be short.", "Energies are from the Fermi level, and states are counted down to −12 eV. A shell may have gaps between its marks, so its centre is a mean and needn't be a level. Weight in a distant band can pull a mark far out, and the centre too.", "Densities of states are of both spins, and are converged to about 5%, except beside narrow peaks and in dips. Those at the Fermi level are averaged over about 0.1 eV, so beside a steep edge they take in its tail.", "The rest of the states lies in shells that aren't named, such as most elements' outer s, or in no orbital, as between the atoms. Most metals' empty p shells aren't projected on, so their neighbours' counts and shares take in part of that weight."], "values": {"filled_shells": {"Zr 4d": {"electrons_per_atom": 2.8, "centre_eV": -1.94, "lower_mark_eV": -5.5, "upper_mark_eV": -0.3}, "C 2p": {"electrons_per_atom": 3.3, "centre_eV": -3.05, "lower_mark_eV": -4.3, "upper_mark_eV": -1.8}, "N 2p": {"electrons_per_atom": 4.1, "centre_eV": -4.62, "lower_mark_eV": -5.5, "upper_mark_eV": -3.1}}, "states_at_the_fermi_level_per_eV_per_atom": 0.62, "mean_states_per_eV_per_atom_in_ranges_from_the_fermi_level": {"−1.5 to 0 eV": 0.84, "−0.3 to 0 eV": 0.65, "0 to 0.3 eV": 0.46, "0 to 1.5 eV": 0.45}, "shares_at_the_fermi_level_percent": {"Zr 4d": 83, "C 2p": 3, "N 2p": 2, "the rest": 11}, "states_at_the_fermi_level_per_eV_per_atom_of_its_element": {"Zr 4d": 0.77, "C 2p": 0.13, "N 2p": 0.076}}, "structure": {"cell": {"a": 7.719, "c": 6.709}, "sites": [["Zr", "8b", 0, 0.2016, 0], ["Zr", "8b", 0, 0.2035, 0.4925], ["C", "4a", 0, 0, 0.7421], ["N", "4a", 0, 0, 0.2507]], "relaxed_in": "r²SCAN", "starting_structure": "a calculated one from the Alexandria database"}, "ground_state": {"method": "r²SCAN", "program": "our DFT code", "energy_above_hull_meV_per_atom": 33, "magnetic_order": "none"}, "notes_on_the_results": {"notes": ["Within 1.5 eV of the Fermi level the density of states, per eV and atom and averaged over about 0.1 eV, is highest (1.18) at −1.35 eV. It stays above half of that from −1.53 to +0.08 eV. Within 1.5 eV of the Fermi level it is lowest (0.27) at +0.35 eV."]}, "run_times": {"this_property": ["Our DFT code, r²SCAN single point with density of states (12 atoms, 7×7×7 k-mesh, 13×13×13 k-mesh for the density of states): 31 s on 16 vCPUs (AMD EPYC)."]}}